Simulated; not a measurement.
{"formula": "La2AlP3", "space_group": "C2/c", "property": "elastic stiffness", "method": {"name": "r²SCAN, from the stresses under strains of about 1% with the atoms relaxed, at 0 K", "program": "dft", "known_error": "In our tests of r²SCAN on semiconductors and insulators without moments, the bulk modulus was typically 6% from the measured one (167 crystals), and the shear modulus 4%, mostly too high (57)."}, "notes": ["The constants are the independent ones, in Voigt's notation, with x along a and y in the plane of a and b.", "The first three moduli are a polycrystal's, as Hill's means of Reuss's and Voigt's bounds, and they give the sound speeds and the Debye temperature. The hydrostatic bulk modulus is a single crystal's, in the limit of zero pressure. The minimum conductivity is Cahill's estimate of what vibrations alone would carry in the same solid fully disordered, at high temperature, and isn't the crystal's.", "An elastically stable crystal can still have unstable vibrations."], "structure": {"cell": {"a": 6.441, "b": 12.911, "c": 14.133, "beta": 94.57}, "sites": [["La", "8f", 0.2312, 0.21, 0.342], ["La", "8f", 0.2459, 0.1008, 0.9276], ["Al", "8f", 0.2261, 0.4967, 0.8433], ["P", "4e", 0, 0.0167, 0.25], ["P", "4e", 0, 0.3964, 0.25], ["P", "8f", 0.1908, 0.3165, 0.8694], ["P", "8f", 0.2335, 0.1029, 0.5234]], "relaxed_in": "r²SCAN", "starting_structure": "a calculated one from the Alexandria database"}, "values": {"bulk_modulus_GPa": 71.2, "shear_modulus_GPa": 36.7, "young_modulus_GPa": 93.9, "poisson_ratio": 0.28, "elastically_stable": true, "elastic_constants_GPa": {"C11": 88.2, "C12": 46.3, "C13": 46.7, "C22": 141, "C23": 50.1, "C33": 145, "C44": 48.5, "C55": 38.4, "C66": 26.1, "C15": -5.1, "C25": -1.8, "C35": -1.6, "C46": 1.8}, "density_g_per_cm3": 4.51, "hydrostatic_bulk_modulus_GPa": 68.9, "bulk_modulus_bounds_GPa": [68.9, 73.4], "shear_modulus_bounds_GPa": [35.3, 38.0], "universal_anisotropy_index": 0.45, "bulk_over_shear_modulus": 1.94, "young_moduli_along_x_y_z_GPa": [65.4, 111, 115], "linear_compressibilities_along_x_y_z_per_TPa": [7.97, 3.36, 3.17], "longitudinal_sound_speed_km_per_s": 5.16, "transverse_sound_speed_km_per_s": 2.85, "mean_sound_speed_km_per_s": 3.18, "debye_temperature_K": 326, "minimum_lattice_thermal_conductivity_W_per_m_K": 0.72}, "ground_state": {"method": "r²SCAN", "program": "dft", "energy_above_hull_meV_per_atom": 95, "magnetic_order": "none"}, "notes_on_the_results": {"notes": ["The remaining notes are on the crystal's structure and ground state.", "At its size, the gap in r²SCAN is typically 20 to 40% too narrow, by our tests, and can be under half the real one."]}, "run_times": {"this_property": ["r²SCAN relaxation in a fixed cell for the elastic constants, 9 runs (24 atoms, 120 k-points): from 27 s (1 step) to 1.7 min (5 steps) on 16 vCPUs (AMD EPYC), summing to 11 min.", "r²SCAN single point for the elastic constants (24 atoms, 120 k-points): 17 s on 16 vCPUs (AMD EPYC).", "Together these used 3.1 vCPU-hours."]}}